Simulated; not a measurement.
{"formula": "BaNiZr2N4", "space_group": "Cmcm", "property": "Bader charges", "method": {"name": "r²SCAN, with Bader's analysis of the density", "program": "our DFT code", "known_error": "In our tests on over 100 crystals, our DFT code's and VASP's mean charges of an element differed by 0.01 e in the median, and by about 0.3 e at most, in perchlorates, where our DFT code's match a calculation with all the electrons."}, "notes": ["Sites are numbered by element in the order of the structure's list, and are given only where an element's atoms differ by 0.05 e or more.", "A Bader charge is not an oxidation state: in a salt it's usually smaller, and in an alloy it also counts how the atoms share the space.", "Our own script averages the atoms' charges, and gives any maximum of the density on a bond between two like atoms of a non-metal or metalloid to those atoms.", "Electrons between the atoms, as in an electride, count as an atom's unless the density has a maximum there.", "The remaining notes are on the crystal's structure and ground state.", "r²SCAN can give a metal moments that are too large, or that the real one lacks, and can choose the wrong order."], "caution": "The crystal's structure or ground state is in some doubt; see the notes after the results.", "values": {"mean_charges_e": {"Ba": 1.37, "Ni": 0.77, "Zr": 2.3, "N": -1.69}, "charges_of_unlike_sites_e": {"N1": -1.84, "N2": -1.56, "N3": -1.67}, "mean_basin_volumes_Å3": {"Ba": 21.4, "Ni": 9.5, "Zr": 11.3, "N": 13.9}}, "structure": {"cell": {"a": 3.353, "b": 11.36, "c": 11.431}, "sites": [["Ba", "4c", 0, 0.0975, 0.25], ["Ni", "4c", 0, 0.8279, 0.25], ["Zr", "8f", 0, 0.3639, 0.0515], ["N", "4a", 0, 0, 0], ["N", "4c", 0, 0.4093, 0.25], ["N", "8f", 0, 0.2551, 0.602]], "relaxed_in": "r²SCAN", "starting_structure": "a calculated one from the Alexandria database"}, "ground_state": {"method": "r²SCAN", "program": "our DFT code", "energy_above_hull_meV_per_atom": 37, "magnetic_order": "antiferromagnetic"}, "notes_on_the_results": {"notes": ["The remaining notes are on the crystal's structure and ground state.", "Without a U, r²SCAN may turn an insulating nitride with moments into a metal: in our tests HSE06 opened a gap of over 0.3 eV in 12 of 40 such metals."]}, "run_times": {"this_property": ["Our DFT code, r²SCAN single point with Bader charges (16 atoms, 576 k-points, spin-polarised): 81 s on 16 vCPUs (AMD EPYC)."]}}